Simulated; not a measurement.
{"formula": "SrMnGe2S6", "space_group": "C2/c", "property": "band gap and magnetic moments under pressure", "method": {"name": "r²SCAN+rVV10, from cells of slightly less and more volume with the shape and atoms relaxed, at 0 K", "program": "dft", "known_error": "In our tests of r²SCAN on nine mostly stiff crystals without moments, the gap's dE/d ln V was on average 1.0 eV from the measured one and its dE/dP 7 meV per GPa, though a soft crystal's error per GPa can be many times that, and those tests say nothing of a magnet's slopes."}, "notes": ["The remaining notes are on the crystal's structure and ground state.", "Without a U, the gap in r²SCAN+rVV10 of a compound with moments on an open d shell can be several times too narrow.", "r²SCAN+rVV10 can choose the wrong magnetic order, or give one to a crystal that really has none."], "caution": "Some of these results are doubtful; see the notes after them.", "values": {"gap_slope_with_pressure_meV_per_GPa": null, "gap_slope_with_log_volume_eV": null, "least_direct_gap_slope_with_log_volume_eV": null, "log_moment_slope_with_log_volume": 0.03, "hydrostatic_bulk_modulus_GPa": 31.7}, "structure": {"cell": {"a": 12.637, "b": 12.204, "c": 6.786, "beta": 109.22}, "sites": [["Sr", "4e", 0, 0.1241, 0.25], ["Mn", "4e", 0, 0.7651, 0.25], ["Ge", "8f", 0.198, 0.4262, 0.2104], ["S", "8f", 0.1171, 0.0793, 0.6883], ["S", "8f", 0.1334, 0.2661, 0.081], ["S", "8f", 0.1324, 0.4345, 0.4862]], "relaxed_in": "r²SCAN+rVV10", "starting_structure": "a calculated one from the Alexandria database"}, "ground_state": {"method": "r²SCAN+rVV10", "program": "dft", "energy_above_hull_meV_per_atom": 109, "band_gap_eV": 2.15, "magnetic_order": "antiferromagnetic"}, "notes_on_the_results": {"notes": ["With 2% less and more volume (steps of 0.02 in ln V), and the shape and atoms relaxed, in the same magnetic order, the pressure changes by +0.64 and −0.63 GPa, which is a bulk modulus of 31.7 GPa. Each 1% of volume changes a by 0.29%, b by 0.49% and c by 0.36%, and the angles too.", "The r²SCAN+rVV10 gap changes by +28 meV when squeezed and by −54 meV when stretched. Those make no single slope. The squeezed side alone gives a dE/d ln V of −1.39 eV and the stretched side −2.72, and neither counts as a result.", "The least direct gap changes by +24 meV when squeezed and by −50 meV when stretched. Those make no single slope. The squeezed side alone gives a dE/d ln V of −1.20 eV and the stretched side −2.52, and neither counts as a result.", "The integral of the spin density's size, which is 0.50 μB per atom, changes by −0.06% when squeezed and by +0.06% when stretched, so d ln m/d ln V is 0.03.", "Its elastic constants didn't settle whether the structure is mechanically stable, and these results are for it with its symmetry kept."]}, "run_times": {"this_property": ["r²SCAN+rVV10 relaxation in a fixed cell, 9 runs (20 atoms, 75 k-points, spin-polarised): from 51 s to 3.9 min (both of those: 6 steps) on 16 vCPUs, summing to 18 min.", "r²SCAN+rVV10 single point with band energies, 3 runs (20 atoms, 75 k-points, spin-polarised): from 25 s (bands at 43 k-points) to 79 s (bands at 42 k-points) on 16 vCPUs, summing to 2.4 min.", "Together these used 5.3 vCPU-hours."]}}